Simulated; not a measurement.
{"series": "Core levels after adsorption of ZnEt2 on bare HfO₂", "what_changes": "its form and face", "about": "These values are gathered from the members' own records, and the series may have further members that aren't given here. A pair of members is compared in the methods that have both. The methods disagree on it if two put it in opposite orders, each by more than any stated margin, and it's otherwise too close to tell if one is within that margin. Signs are counted likewise. A percentage is null where the mean size is within the margin. Agreement between methods doesn't show that they're right.", "quantities": [{"quantity": "Zn 2p3/2 binding energy from the clean face's vacuum level, in eV", "methods_and_checks": ["Plane-wave PAW DFT in VASP 6.6.1, as the difference of total energies with and without a core hole, corrected on a surface for the hole's periodic images. Each functional takes the same structure, which r²SCAN+rVV10 in our DFT code relaxed, mostly from a learned potential's proposal. Each element's binding energies are tied to one measured line, so the functionals' agreement on their size shows little, and it's their changes between members that test them. The runs have a frozen core, and on our test molecules r²SCAN's 2p shifts of Al, Si, P and S were on average 6 to 7% larger than all-electron PySCF's, by up to 0.6 eV, and some metals' were off by as large a share or more. A small shift whose initial- and final-state parts nearly cancel can be off by a larger one. A member with unlike atoms of an element gives the sort that its note names. Unless the quantity names an element, that atom can be of another element from one member to the next, as the one that binds comes first. Outside metals each face has its own zero, its vacuum level, so a change of binding energy between faces includes that of their potentials, and spectra wouldn't show it as it stands. Members can differ in their site and coverage, and their own records have the known errors."], "members": [{"member": "bare monoclinic HfO₂(-111)", "note": "2p3/2 of Zn in ZnEt2, bonded to 2 C, and to 2 O of the surface; its sort is unchecked against measurements", "r²SCAN": 1026.39, "HSE06": 1026.39, "PBEsol": 1026.35}, {"member": "bare monoclinic HfO₂(001)", "note": "2p3/2 of Zn in ZnEt2, bonded to 2 C, and to 2 O of the surface; its sort is unchecked against measurements", "r²SCAN": 1026.85, "HSE06": 1026.89, "PBEsol": 1026.8}], "agreement": {"margin": 0.1, "all methods": {"on_each_member's_sign": {"agree": 2, "disagree": 0}, "on_each_pair's_order": {"agree": 1, "disagree": 0}}, "HSE06 against r²SCAN": {"on_each_member's_sign": {"agree": 2, "disagree": 0}, "on_each_pair's_order": {"agree": 1, "disagree": 0}, "mean_difference": 0.02, "mean_absolute_difference_as_percent_of_the_mean_size": 0.0, "mean_absolute_difference_in_changes_between_members_as_percent_of_their_mean_size": 8.7}, "PBEsol against r²SCAN": {"on_each_member's_sign": {"agree": 2, "disagree": 0}, "on_each_pair's_order": {"agree": 1, "disagree": 0}, "mean_difference": -0.045, "mean_absolute_difference_as_percent_of_the_mean_size": 0.0, "mean_absolute_difference_in_changes_between_members_as_percent_of_their_mean_size": 2.2}}}, {"quantity": "shift from free ZnEt2's Zn bonded to 2 C, in eV", "methods_and_checks": ["Plane-wave PAW DFT in VASP 6.6.1, as the difference of total energies with and without a core hole, corrected on a surface for the hole's periodic images. Each functional takes the same structure, which r²SCAN+rVV10 in our DFT code relaxed, mostly from a learned potential's proposal. Each element's binding energies are tied to one measured line, so the functionals' agreement on their size shows little, and it's their changes between members that test them. The runs have a frozen core, and on our test molecules r²SCAN's 2p shifts of Al, Si, P and S were on average 6 to 7% larger than all-electron PySCF's, by up to 0.6 eV, and some metals' were off by as large a share or more. A small shift whose initial- and final-state parts nearly cancel can be off by a larger one. A member with unlike atoms of an element gives the sort that its note names. Unless the quantity names an element, that atom can be of another element from one member to the next, as the one that binds comes first. Outside metals each face has its own zero, its vacuum level, so a change of binding energy between faces includes that of their potentials, and spectra wouldn't show it as it stands. Members can differ in their site and coverage, and their own records have the known errors."], "members": [{"member": "bare monoclinic HfO₂(-111)", "note": "2p3/2 of Zn in ZnEt2, bonded to 2 C, and to 2 O of the surface; counted from free ZnEt2's Zn bonded to 2 C; its sort is unchecked against measurements", "r²SCAN": -2.03, "HSE06": -2.02, "PBEsol": -2.02}, {"member": "bare monoclinic HfO₂(001)", "note": "2p3/2 of Zn in ZnEt2, bonded to 2 C, and to 2 O of the surface; counted from free ZnEt2's Zn bonded to 2 C; its sort is unchecked against measurements", "r²SCAN": -1.57, "HSE06": -1.52, "PBEsol": -1.56}], "agreement": {"margin": 0.1, "all methods": {"on_each_member's_sign": {"agree": 2, "disagree": 0}, "on_each_pair's_order": {"agree": 1, "disagree": 0}}, "HSE06 against r²SCAN": {"on_each_member's_sign": {"agree": 2, "disagree": 0}, "on_each_pair's_order": {"agree": 1, "disagree": 0}, "mean_difference": 0.03, "mean_absolute_difference_as_percent_of_the_mean_size": 1.7, "mean_absolute_difference_in_changes_between_members_as_percent_of_their_mean_size": 8.7}, "PBEsol against r²SCAN": {"on_each_member's_sign": {"agree": 2, "disagree": 0}, "on_each_pair's_order": {"agree": 1, "disagree": 0}, "mean_difference": 0.01, "mean_absolute_difference_as_percent_of_the_mean_size": 0.6, "mean_absolute_difference_in_changes_between_members_as_percent_of_their_mean_size": 0.0}}}, {"quantity": "C 1s binding energy from the clean face's vacuum level, in eV", "methods_and_checks": ["Plane-wave PAW DFT in VASP 6.6.1, as the difference of total energies with and without a core hole, corrected on a surface for the hole's periodic images. Each functional takes the same structure, which r²SCAN+rVV10 in our DFT code relaxed, mostly from a learned potential's proposal. Each element's binding energies are tied to one measured line, so the functionals' agreement on their size shows little, and it's their changes between members that test them. The runs have a frozen core, and on our test molecules r²SCAN's 2p shifts of Al, Si, P and S were on average 6 to 7% larger than all-electron PySCF's, by up to 0.6 eV, and some metals' were off by as large a share or more. A small shift whose initial- and final-state parts nearly cancel can be off by a larger one. A member with unlike atoms of an element gives the sort that its note names. Unless the quantity names an element, that atom can be of another element from one member to the next, as the one that binds comes first. Outside metals each face has its own zero, its vacuum level, so a change of binding energy between faces includes that of their potentials, and spectra wouldn't show it as it stands. Members can differ in their site and coverage, and their own records have the known errors."], "members": [{"member": "bare monoclinic HfO₂(-111)", "note": "1s of C in ZnEt2, bonded to 2 H, C and Zn, and to Hf of the surface; its sort is unchecked against measurements", "r²SCAN": 288.66, "HSE06": 288.69, "PBEsol": 288.81}, {"member": "bare monoclinic HfO₂(001)", "note": "1s of C in ZnEt2, bonded to 2 H, C and Zn, and to Hf of the surface; its sort is unchecked against measurements", "r²SCAN": 289.35, "HSE06": 289.4, "PBEsol": 289.49}], "agreement": {"margin": 0.1, "all methods": {"on_each_member's_sign": {"agree": 2, "disagree": 0}, "on_each_pair's_order": {"agree": 1, "disagree": 0}}, "HSE06 against r²SCAN": {"on_each_member's_sign": {"agree": 2, "disagree": 0}, "on_each_pair's_order": {"agree": 1, "disagree": 0}, "mean_difference": 0.04, "mean_absolute_difference_as_percent_of_the_mean_size": 0.0, "mean_absolute_difference_in_changes_between_members_as_percent_of_their_mean_size": 2.9}, "PBEsol against r²SCAN": {"on_each_member's_sign": {"agree": 2, "disagree": 0}, "on_each_pair's_order": {"agree": 1, "disagree": 0}, "mean_difference": 0.145, "mean_absolute_difference_as_percent_of_the_mean_size": 0.1, "mean_absolute_difference_in_changes_between_members_as_percent_of_their_mean_size": 1.4}}}, {"quantity": "shift from free ZnEt2's C bonded to 2 H, C and Zn, in eV", "methods_and_checks": ["Plane-wave PAW DFT in VASP 6.6.1, as the difference of total energies with and without a core hole, corrected on a surface for the hole's periodic images. Each functional takes the same structure, which r²SCAN+rVV10 in our DFT code relaxed, mostly from a learned potential's proposal. Each element's binding energies are tied to one measured line, so the functionals' agreement on their size shows little, and it's their changes between members that test them. The runs have a frozen core, and on our test molecules r²SCAN's 2p shifts of Al, Si, P and S were on average 6 to 7% larger than all-electron PySCF's, by up to 0.6 eV, and some metals' were off by as large a share or more. A small shift whose initial- and final-state parts nearly cancel can be off by a larger one. A member with unlike atoms of an element gives the sort that its note names. Unless the quantity names an element, that atom can be of another element from one member to the next, as the one that binds comes first. Outside metals each face has its own zero, its vacuum level, so a change of binding energy between faces includes that of their potentials, and spectra wouldn't show it as it stands. Members can differ in their site and coverage, and their own records have the known errors."], "members": [{"member": "bare monoclinic HfO₂(-111)", "note": "1s of C in ZnEt2, bonded to 2 H, C and Zn, and to Hf of the surface; counted from free ZnEt2's C bonded to 2 H, C and Zn; its sort is unchecked against measurements", "r²SCAN": -0.79, "HSE06": -0.78, "PBEsol": -0.81}, {"member": "bare monoclinic HfO₂(001)", "note": "1s of C in ZnEt2, bonded to 2 H, C and Zn, and to Hf of the surface; counted from free ZnEt2's C bonded to 2 H, C and Zn; its sort is unchecked against measurements", "r²SCAN": -0.11, "HSE06": -0.06, "PBEsol": -0.13}], "agreement": {"margin": 0.1, "all methods": {"on_each_member's_sign": {"agree": 1, "disagree": 0, "too_close_to_tell": 1}, "on_each_pair's_order": {"agree": 1, "disagree": 0}}, "HSE06 against r²SCAN": {"on_each_member's_sign": {"agree": 1, "disagree": 0, "too_close_to_tell": 1}, "on_each_pair's_order": {"agree": 1, "disagree": 0}, "mean_difference": 0.03, "mean_absolute_difference_as_percent_of_the_mean_size": 6.7, "mean_absolute_difference_in_changes_between_members_as_percent_of_their_mean_size": 5.9}, "PBEsol against r²SCAN": {"on_each_member's_sign": {"agree": 2, "disagree": 0}, "on_each_pair's_order": {"agree": 1, "disagree": 0}, "mean_difference": -0.02, "mean_absolute_difference_as_percent_of_the_mean_size": 4.4, "mean_absolute_difference_in_changes_between_members_as_percent_of_their_mean_size": 0.0}}}, {"quantity": "shift from free ZnEt2's C bonded to 3 H and C, in eV", "methods_and_checks": ["Plane-wave PAW DFT in VASP 6.6.1, as the difference of total energies with and without a core hole, corrected on a surface for the hole's periodic images. Each functional takes the same structure, which r²SCAN+rVV10 in our DFT code relaxed, mostly from a learned potential's proposal. Each element's binding energies are tied to one measured line, so the functionals' agreement on their size shows little, and it's their changes between members that test them. The runs have a frozen core, and on our test molecules r²SCAN's 2p shifts of Al, Si, P and S were on average 6 to 7% larger than all-electron PySCF's, by up to 0.6 eV, and some metals' were off by as large a share or more. A small shift whose initial- and final-state parts nearly cancel can be off by a larger one. A member with unlike atoms of an element gives the sort that its note names. Unless the quantity names an element, that atom can be of another element from one member to the next, as the one that binds comes first. Outside metals each face has its own zero, its vacuum level, so a change of binding energy between faces includes that of their potentials, and spectra wouldn't show it as it stands. Members can differ in their site and coverage, and their own records have the known errors."], "members": [{"member": "bare monoclinic HfO₂(-111)", "note": "1s of C in ZnEt2, bonded to 3 H and C; counted from free ZnEt2's C bonded to 3 H and C; its sort is unchecked against measurements", "r²SCAN": -0.58, "HSE06": -0.57, "PBEsol": -0.64}, {"member": "bare monoclinic HfO₂(001)", "note": "1s of C in ZnEt2, bonded to 3 H and C, and to Hf of the surface; counted from free ZnEt2's C bonded to 3 H and C; its sort is unchecked against measurements", "r²SCAN": 0.22, "HSE06": 0.26, "PBEsol": 0.17}], "agreement": {"margin": 0.1, "all methods": {"on_each_member's_sign": {"agree": 2, "disagree": 0}, "on_each_pair's_order": {"agree": 1, "disagree": 0}}, "HSE06 against r²SCAN": {"on_each_member's_sign": {"agree": 2, "disagree": 0}, "on_each_pair's_order": {"agree": 1, "disagree": 0}, "mean_difference": 0.025, "mean_absolute_difference_as_percent_of_the_mean_size": 6.3, "mean_absolute_difference_in_changes_between_members_as_percent_of_their_mean_size": 3.8}, "PBEsol against r²SCAN": {"on_each_member's_sign": {"agree": 2, "disagree": 0}, "on_each_pair's_order": {"agree": 1, "disagree": 0}, "mean_difference": -0.055, "mean_absolute_difference_as_percent_of_the_mean_size": 13.8, "mean_absolute_difference_in_changes_between_members_as_percent_of_their_mean_size": 1.3}}}, {"quantity": "shift from the substrate's own line, of a surface atom that the species has changed, in eV", "methods_and_checks": ["Plane-wave PAW DFT in VASP 6.6.1, as the difference of total energies with and without a core hole, corrected on a surface for the hole's periodic images. Each functional takes the same structure, which r²SCAN+rVV10 in our DFT code relaxed, mostly from a learned potential's proposal. Each element's binding energies are tied to one measured line, so the functionals' agreement on their size shows little, and it's their changes between members that test them. The runs have a frozen core, and on our test molecules r²SCAN's 2p shifts of Al, Si, P and S were on average 6 to 7% larger than all-electron PySCF's, by up to 0.6 eV, and some metals' were off by as large a share or more. A small shift whose initial- and final-state parts nearly cancel can be off by a larger one. A member with unlike atoms of an element gives the sort that its note names. Unless the quantity names an element, that atom can be of another element from one member to the next, as the one that binds comes first. Outside metals each face has its own zero, its vacuum level, so a change of binding energy between faces includes that of their potentials, and spectra wouldn't show it as it stands. Members can differ in their site and coverage, and their own records have the known errors."], "members": [{"member": "bare monoclinic HfO₂(-111)", "note": "4f7/2 of surface Hf bonded to 6 O, and to C of the species; its sort is unchecked against measurements", "r²SCAN": 0.02, "HSE06": 0.04, "PBEsol": 0.01}, {"member": "bare monoclinic HfO₂(001)", "note": "4f7/2 of surface Hf bonded to 5 O and H, and to 2 C of the species; its sort is unchecked against measurements", "r²SCAN": 0.11, "HSE06": 0.12, "PBEsol": 0.11}], "agreement": {"margin": 0.1, "all methods": {"on_each_member's_sign": {"agree": 1, "disagree": 0, "too_close_to_tell": 1}, "on_each_pair's_order": {"agree": 0, "disagree": 0, "too_close_to_tell": 1}}, "HSE06 against r²SCAN": {"on_each_member's_sign": {"agree": 1, "disagree": 0, "too_close_to_tell": 1}, "on_each_pair's_order": {"agree": 0, "disagree": 0, "too_close_to_tell": 1}, "mean_difference": 0.015, "mean_absolute_difference_as_percent_of_the_mean_size": null, "mean_absolute_difference_in_changes_between_members_as_percent_of_their_mean_size": null}, "PBEsol against r²SCAN": {"on_each_member's_sign": {"agree": 1, "disagree": 0, "too_close_to_tell": 1}, "on_each_pair's_order": {"agree": 0, "disagree": 0, "too_close_to_tell": 1}, "mean_difference": -0.005, "mean_absolute_difference_as_percent_of_the_mean_size": null, "mean_absolute_difference_in_changes_between_members_as_percent_of_their_mean_size": null}}}]}